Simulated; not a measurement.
{"formula": "V2CrB2", "space_group": "P4/mbm", "property": "magnetic moments under pressure", "method": {"name": "r²SCAN, from cells of slightly less and more volume with the shape and atoms relaxed, at 0 K", "program": "dft", "known_error": "In our tests of r²SCAN on three strongly magnetic metals, the net moment's fall with pressure was within 12% of the measured one in two of them, but three times too small in YFe₂, and in 29 crystals whose d ln m/d ln V was 1 or more, another meta-GGA found no magnetic order in half, and typically differed by a factor of two in the rest."}, "notes": ["The remaining notes are on the crystal's structure and ground state.", "r²SCAN puts the magnetic metals Cr, Fe and Co too low in energy beside many of their compounds, so one that has been made can seem unstable, most of all where that element is among its competing phases."], "caution": "The crystal's structure or ground state is in some doubt; see the notes after the results.", "values": {"log_moment_slope_with_log_volume": 13.4, "hydrostatic_bulk_modulus_GPa": 261}, "structure": {"cell": {"a": 5.618, "c": 2.991}, "sites": [["V", "4g", 0.1786, 0.6786, 0], ["Cr", "2b", 0, 0, 0.5], ["B", "4h", 0.3872, 0.8872, 0.5]], "relaxed_in": "r²SCAN", "starting_structure": "a calculated one from the Alexandria database"}, "ground_state": {"method": "r²SCAN", "program": "dft", "energy_above_hull_meV_per_atom": 20, "magnetic_order": "ferrimagnetic"}, "notes_on_the_results": {"notes": ["With 2% less and more volume (steps of 0.02 in ln V), and the shape and atoms relaxed, in the same magnetic order, the pressure changes by +5.51 and −4.92 GPa, which is a bulk modulus of 261 GPa. Each 1% of volume changes a by 0.31% and c by 0.37%.", "The integral of the spin density's size, which is 0.28 μB per atom, changes by −26.32% when squeezed and by +27.24% when stretched, so d ln m/d ln V is 13.39. The net moment changes by −0.014 and +0.010 μB per formula unit.", "The remaining notes are on the crystal's structure and ground state.", "DFT often gives a metal weak moments that the real one lacks, so this one's may not be real."]}, "run_times": {"this_property": ["r²SCAN relaxation in a fixed cell, 6 runs (10 atoms, 980 k-points, spin-polarised): from 11 s (1 step) to 30 s (3 steps) on 16 vCPUs, summing to 2.1 min."]}}